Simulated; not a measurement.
{"formula": "Ba2BiPtO6", "space_group": "Fm-3m", "property": "plasma frequency and Fermi velocity", "method": {"name": "r²SCAN", "program": "The DFT code and BoltzTraP2 26.3.1", "known_error": "In our tests on 28 metals, its plasma frequencies missed the measured ones by 13% in the median and were mostly too high, most of all in the magnets Fe and FeSn, at 1.7 and 2.6 times the measured."}, "notes": ["BoltzTraP2 interpolated the bands from 2168 irreducible k-points. The sums over the Fermi surface are at 300 K, without spin–orbit coupling. The plasma frequency is Drude's, unscreened. All electrons are taken to have one mean free path λ, which isn't calculated. Correlations that make electrons heavier are left out.", "These are the figures of the magnetic order that is given, and can change much with that order.", "The remaining notes are on the crystal's structure and ground state.", "Without a U, r²SCAN can turn an insulating oxide or halide with moments into a metal.", "r²SCAN can give a metal moments that are too large, or that the real one lacks, and can choose the wrong order."], "caution": "The crystal's structure or ground state is in some doubt; see the notes after the results.", "structure": {"cell": {"a": 8.438}, "sites": [["Ba", "8c", 0.25, 0.25, 0.25], ["Bi", "4a", 0, 0, 0], ["Pt", "4b", 0.5, 0.5, 0.5], ["O", "24e", 0.2611, 0, 0]], "relaxed_in": "r²SCAN", "starting_structure": "a calculated one from the Open Quantum Materials Database"}, "values": {"plasma_frequency_eV": 3.26, "rms_fermi_velocity_1e5_m_per_s": 3.44, "resistivity_times_mean_free_path_1e-16_ohm_m2": 20.5, "spin_polarisation_of_current_percent": -10}, "ground_state": {"method": "r²SCAN", "program": "dft", "energy_above_hull_meV_per_atom": 64, "magnetic_order": "ferromagnetic"}, "notes_on_the_results": {"notes": ["The mean plasma frequency is 2.19 eV for the majority spin and 2.42 eV for the minority spin, which add in squares. In these sums the two spins have 0.07 and 0.45 states per eV and atom, with root-mean-square velocities of 6.16 and 2.75 × 10⁵ m/s. With one relaxation time, the current's spin polarisation is 10%, in favour of the minority spin.", "The remaining notes are on the crystal's structure and ground state.", "Spin–orbit coupling takes the ground state's density of states at the Fermi level from 0.55 to 0.71 per eV per atom. So large a change may come from a sharp peak, and is then unreliable.", "Spin–orbit coupling takes the ground state's largest spin moment from 0.22 to 0.05 μB."]}, "run_times": {"this_property": ["r²SCAN single point with band energies, 13 runs (10 atoms, 9×9×9 k-mesh, spin-polarised): from 9 s (bands at 29 k-points) to 27 s (bands at 320 k-points) on 16 vCPUs (AMD EPYC), summing to 4.1 min.", "BoltzTraP2, band interpolation and Boltzmann transport, 6 runs (10 atoms, 7 bands): from 6 s (56 irreducible k-points) to 82 s (2,168 irreducible k-points) on 4 vCPUs (AMD EPYC), summing to 2.2 min.", "Together these used 75 vCPU-minutes."]}}